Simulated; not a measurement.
{"formula": "MoSiP3O11", "space_group": "R-3c", "property": "orbital make-up of the electronic states", "method": {"name": "r²SCAN+U (U = 2.7 eV on Mo), with Löwdin's projections of the states", "program": "our DFT code", "known_error": "In our tests on eleven compounds of Cr to Ni, VASP's U, which acts on other orbitals than our DFT code's, gave the d states 1 to 9 points more of the valence edge, in one made the lowest empty state another band's, and moved the d states' centre up by up to 0.4 eV and the anion's p down by up to 0.6 in the five where those were compared, while another choice of orbitals often changes a share by 10 to 60% of itself."}, "notes": ["Our DFT code projects the states on free atoms' orbitals, made orthogonal by Löwdin's method, and our own script averages over energy, so counts and shares are approximate.", "A shell's centre is the mean energy of the middle 80% of its filled states, over all its element's atoms, and its marks are the means around their 10% and 90% points. Its count includes its share of the bonds, so a formally empty shell has one too.", "Energies are from the valence-band top, and states are counted down to −12 eV. A shell may have gaps between its marks, so its centre is a mean and needn't be a level. Weight in a distant band can pull a mark far out, and the centre too.", "The U lowers the filled states of the shell that it acts on and raises the empty ones, so these figures depend on its size.", "The shares of the highest filled and the lowest empty state are means over any states that are degenerate with them. Those within 0.3 eV can differ, since a flatter band nearby can outweigh that state.", "The rest of the states lies in shells that aren't named, such as most elements' outer s, or in no orbital, as between the atoms. Most metals' empty p shells aren't projected on, so their neighbours' counts and shares take in part of that weight.", "The remaining notes are on the crystal's structure and ground state.", "The gap in r²SCAN+U may be too narrow, but a U on Mo or W can also open a gap in a crystal that is really a metal.", "r²SCAN+U can choose the wrong magnetic order, or give one to a crystal that really has none."], "caution": "Some of these results are doubtful; see the notes after them.", "structure": {"cell": {"a": 8.463, "c": 40.173}, "sites": [["Mo", "12c", 0, 0, 0.1593], ["Si", "12c", 0, 0, 0.0395], ["P", "36f", 0.0044, 0.3007, 0.214], ["O", "6b", 0, 0, 0], ["O", "18e", 0.218, 0, 0.25], ["O", "36f", 0.0438, 0.1983, 0.553], ["O", "36f", 0.0736, 0.2228, 0.8728], ["O", "36f", 0.0945, 0.2329, 0.1905]], "relaxed_in": "r²SCAN+U (U = 2.7 eV on Mo)", "starting_structure": "a measured one from the Crystallography Open Database"}, "values": {"filled_shells": {"Mo 4d": {"electrons_per_atom": 4.0, "centre_eV": -2.39, "lower_mark_eV": -6.8, "upper_mark_eV": 0.0}, "Si 3p": {"electrons_per_atom": 0.9, "centre_eV": -7.75, "lower_mark_eV": -10.4, "upper_mark_eV": -4.4}, "P 3p": {"electrons_per_atom": 1.1, "centre_eV": -7.02, "lower_mark_eV": -10.5, "upper_mark_eV": -3.4}, "O 2p": {"electrons_per_atom": 5.0, "centre_eV": -4.59, "lower_mark_eV": -8.7, "upper_mark_eV": -2.2}}, "shares_within_0.3_eV_of_the_valence_band_top_percent": {"Mo 4d": 62, "O 2p": 32, "P 3p": 2, "the rest": 3}, "shares_within_0.3_eV_of_the_conduction_band_bottom_percent": {"Mo 4d": 77, "O 2p": 8, "P 3p": 4, "the rest": 11}, "shares_of_the_highest_filled_state_percent": {"Mo 4d": 60, "O 2p": 34, "P 3p": 2, "the rest": 3}, "shares_of_the_lowest_empty_state_percent": {"Mo 4d": 76, "O 2p": 6, "P 3p": 5, "Si 3p": 1, "the rest": 13}}, "ground_state": {"method": "r²SCAN+U", "program": "our DFT code", "energy_above_hull_meV_per_atom": 0, "magnetic_order": "antiferromagnetic", "kind_of_order_is_decided_in_this_method": false}, "notes_on_the_results": {"notes": ["What a shell has below the lowest energy that is counted, as in the 2s bands of N, O and F, is left out, so its count can be short. That limit may run through a band here, so the marks and centres of Si 3p and P 3p may depend on it.", "The remaining notes are on the crystal's structure and ground state.", "The magnetic order is undecided, since the lowest states are too close to rank with confidence.", "The gap depends on the order: in r²SCAN+U and on the same k-points, another state, with a net moment of 1.5 μB per formula unit, has a gap that is 0.11 eV narrower."]}, "run_times": {"this_property": ["Our DFT code, r²SCAN+U single point with density of states (64 atoms, 4×4×4 k-mesh, 8×8×8 k-mesh for the density of states, spin-polarised): 9.4 min on 16 vCPUs (AMD EPYC)."]}}